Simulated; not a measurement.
{"fragment": "Ni(iPr-dad)2", "formula": "NiC16H32N4", "abbreviations": {"iPr-dad": "1,4-diisopropyl-1,4-diazabutadiene, C8H16N2"}, "face": "NiSi(010)", "about": "Part of a network of reactions for the thermal atomic layer deposition of NiSi on itself. The slab was cut from the crystal at rev-vdW-DF2's lattice (a = 5.156, b = 3.364, c = 5.600 Å), and is 6.7 Å thick, with its lowest 40% of atoms held and Ni and Si outermost. In rev-vdW-DF2 its surface energy is 16% above that of the lowest face that was tried, (111), at chemical potentials midway between those of the film's equilibria with its two neighbouring solids. In rev-vdW-DF2's tests of this slab with Cl, CO and an adatom, a finer k-mesh than the energies' moved an energy of adsorption by up to 0.01 eV (0.9%), a wider cell (where the site was the same) by 0.05 eV (3.9%), and more held layers by 0.03 eV (2.3%), where the percentages are of those energies' mean size. Large adsorbates in the wide cell also shift the top atoms sideways, by up to 0.5 Å, which those tests don't cover. ", "method": "Plane-wave PAW DFT. rev-vdW-DF2 made the structures and vibrations, from starts that learned potentials proposed, and r²SCAN+rVV10, optB88-vdW and RPBE are single points on those structures. optB88-vdW is close kin to rev-vdW-DF2, so their agreement shows little, and RPBE has no dispersion, so it binds large fragments too weakly. A star marks what is adsorbed. Each fragment is alone in its cell on a clean face, where a film that grows is crowded and rough. Energies are electronic, with no zero-point energy unless they say so. The slab is Ni60Si60, with its lowest 48 atoms held, in a cell of 1.73 nm² by 27.5 Å, with a dipole correction. Its k-mesh is 2×2 shifted for structures and 3×3 shifted for energies, which are extrapolated from a Gaussian smearing of 0.2 eV. Each energy had a search for lower electronic states. rev-vdW-DF2's also tested for a magnet, and the other methods have spin only where it found one. Free molecules and solids were relaxed in rev-vdW-DF2 too, in cells and meshes of their own, and each method has one cutoff for them and the slab. Atoms count as bonded within 1.22 times the sum of their covalent radii plus 0.1 Å, and hollows of different stacking aren't told apart. Wavenumbers are with the slab held still, so by the reduced mass the stretch of a bond to one of its atoms is too low, by up to about half where that atom is much the lighter.", "search": "The learned potential PET-MAD relaxed 112 starts, which were made by bringing the free molecule down onto the face, so a form that lies behind a barrier isn't among them. It then tried 96 changes to the lowest. Another learned potential relaxed 144 more starts. DFT relaxed 6 of the proposed structures. Its state came from none of those searches' starts, but from a second search or a saddle's descent. Its metal stayed off the slab. ", "known_errors": ["Against 9 binding energies of H, O and small molecules on Ru, Rh and Ir, derived from measurements, the mean absolute error was 0.33 eV (29% of the mean size) in rev-vdW-DF2, 0.49 (43%) in r²SCAN+rVV10, 0.33 (29%) in optB88-vdW and 0.29 (25%) in RPBE. In rev-vdW-DF2, all of them were too strong. RPBE's error is mostly that of NH₃ and two alkanes, which it binds too weakly or not at all. In rev-vdW-DF2, 7 differences between them of over 0.2 eV (0.61 on average) were 25% off, and 100% had the right sign. So rev-vdW-DF2 missed our pass mark (0.2 eV and 25%, with differences under 50% off and 85% right in sign). Trends between faces are barely tested. No measured case had a halogen, a precursor or a large ligand, or was on Mo or a compound.", "In all 26 whole reactions that were checked against tabulated enthalpies (of metal halides, carbonyls and RuO₄), all four methods put the way from the gaseous precursor to the film too far uphill, by a mean 1.6 to 1.9 eV a molecule (47% to 57% of the mean size). Their spread doesn't show this error, and how it's shared among the steps is unknown.", "A random 75 early fragments were searched again, about three times as hard and from another seed. In rev-vdW-DF2 that found a state over 0.1 eV lower (3% of a mean formation energy) in 6 of them, by at most 0.8 eV. The larger ones among them had had about 50 to 65 starts on PET-MAD, where later ones have 112."], "adsorption_energy_eV": {"reaction": "Ni(iPr-dad)2(g) → Ni(iPr-dad)2*", "rev-vdW-DF2": -3.34, "r²SCAN+rVV10": -3.89, "optB88-vdW": -3.4, "signs": "agree"}, "formation_energy_eV": {"reaction": "Ni(solid) + 16 CH4(g) + 4 NH3(g) → Ni(iPr-dad)2* + 22 H2(g)", "rev-vdW-DF2": 12.41, "r²SCAN+rVV10": 13.99, "optB88-vdW": 12.01, "signs": "agree"}, "desorption": {"about": "Whole, by detailed balance with an ideal gas, assuming that every collision sticks with no barrier, on 15 sites a nm². It may react sooner. The adsorbate's atoms vibrate harmonically on a rigid slab, with imaginary modes and those under 50 cm⁻¹ raised to that, which understates the entropy of what is loosely bound.", "°C": [200, 300, 400], "rev-vdW-DF2_zero_point_change_on_adsorbing_eV": 0.01, "free_energy_of_adsorption_at_10_Pa_eV": {"rev-vdW-DF2": [-1.66, -1.31, -0.97], "r²SCAN+rVV10": [-2.21, -1.87, -1.52], "optB88-vdW": [-1.72, -1.37, -1.03]}, "log10_rate_constant_per_s": {"rev-vdW-DF2": [-14.0, -7.9, -3.7], "r²SCAN+rVV10": [-19.9, -12.8, -7.8], "optB88-vdW": [-14.7, -8.5, -4.1], "range": [5.9, 4.9, 4.1]}, "unbound_at_this_structure_or_too_weakly_bound_for_a_rate_in": ["RPBE"]}, "in_rev-vdW-DF2": {"bonded": "N to 1 Si (×2); C to 1 Si", "bonds_to_the_slab_Å": {"N17–Si(s)": [1.89], "C41–Si(s)": [2.0], "N43–Si(s)": [1.88]}, "own_bonds_Å": {"C2–C6": 1.53, "C6–C8": 1.53, "C6–N12": 1.46, "N12–C13": 1.28, "Ni1–C15": 1.92, "C13–C15": 1.46, "Ni1–N17": 1.94, "C15–N17": 1.42, "N17–C18": 1.51, "C18–C20": 1.53, "C18–C24": 1.52, "C28–C32": 1.53, "C32–C34": 1.53, "Ni1–N38": 1.89, "C32–N38": 1.49, "N38–C39": 1.3, "C39–C41": 1.46, "Ni1–N43": 2.07, "C41–N43": 1.49, "N43–C44": 1.53, "C44–C46": 1.53, "C44–C50": 1.53}, "bader_charge_e": -1.44, "bader_charges_e": {"Ni1": 0.63, "C2": 0.03, "C6": 0.37, "C8": 0.03, "N12": -1.1, "C13": 0.67, "C15": 0.19, "N17": -1.3, "C18": 0.29, "C20": 0.0, "C24": 0.01, "C28": 0.02, "C32": 0.34, "C34": 0.01, "N38": -1.11, "C39": 0.57, "C41": -0.23, "N43": -1.27, "C44": 0.28, "C46": -0.0, "C50": 0.01}, "work_function_eV": {"clean": 5.02, "with_it": 3.75}, "largest_move_of_a_slab_atom_Å": 0.47, "wavenumbers_cm-1": "28 43 52 63 72 74 89 95 101 107 109 119 136 139 147 151 158 190 197 220 224 228 231 237 242 245 249 264 269 279 284 292 314 324 330 347 363 374 403 404 409 445 484 489 505 522 559 564 588 602 640 697 729 775 783 818 842 860 867 873 882 893 898 902 905 908 916 919 924 930 932 956 963 1008 1013 1052 1094 1098 1101 1102 1106 1123 1126 1133 1145 1151 1152 1158 1205 1263 1284 1291 1293 1300 1302 1309 1328 1333 1336 1339 1342 1344 1351 1353 1361 1361 1363 1366 1384 1409 1414 1423 1425 1430 1432 1432 1433 1436 1439 1441 1444 1445 1454 1458 1461 1560 1625 2823 2834 2841 2862 2880 2901 2918 2927 2928 2939 2942 2945 2951 2955 2970 2976 2980 2995 2996 3001 3003 3008 3010 3011 3014 3015 3016 3018 3029 3042 3047 3056", "poses_and_their_eV_above_it_on_the_structures_mesh": [["N to 1 Si (×2); C to 1 Si", 0.0], ["Ni to 1 Si; N to 1 Si (×3)", 0.55], ["C to 1 Si; N to 1 Si", 1.32], ["C to 1 Si; N to 1 Si", 1.37], ["C to 1 Si; N to 1 Si", 1.49], ["C to 1 Ni; N to 1 Si", 1.75]], "structure_Å": "Ni1 0.00 0.00 2.20; C2 -3.32 -2.04 6.73; H3 -4.19 -1.93 6.07; H4 -3.66 -1.88 7.77; H5 -2.94 -3.06 6.64; C6 -2.22 -1.03 6.37; H7 -2.65 0.00 6.45; C8 -1.03 -1.15 7.32; H9 -1.34 -0.95 8.36; H10 -0.24 -0.44 7.05; H11 -0.61 -2.16 7.27; N12 -1.78 -1.30 5.01; C13 -2.11 -0.47 4.10; H14 -2.70 0.44 4.35; C15 -1.78 -0.51 2.67; H16 -2.49 0.10 2.07; N17 -1.15 -1.54 1.93; C18 -1.04 -2.98 2.38; H19 -0.72 -3.49 1.44; C20 -2.41 -3.51 2.77; H21 -2.73 -3.12 3.74; H22 -3.17 -3.25 2.01; H23 -2.37 -4.61 2.83; C24 0.04 -3.30 3.40; H25 0.03 -4.39 3.56; H26 -0.14 -2.80 4.35; H27 1.04 -3.05 3.00; C28 -0.35 2.25 5.15; H29 -0.44 1.17 5.33; H30 0.64 2.58 5.50; H31 -1.12 2.77 5.74; C32 -0.51 2.59 3.66; H33 -1.53 2.31 3.33; C34 -0.33 4.08 3.41; H35 -0.32 4.30 2.33; H36 -1.16 4.63 3.86; H37 0.60 4.47 3.85; N38 0.39 1.72 2.87; C39 1.62 2.10 2.64; H40 2.00 3.07 2.98; C41 2.44 1.29 1.75; H42 3.52 1.43 1.89; N43 2.02 -0.15 1.78; C44 2.71 -0.90 2.92; H45 2.56 -1.96 2.65; C46 4.21 -0.66 3.01; H47 4.70 -0.70 2.02; H48 4.45 0.31 3.48; H49 4.67 -1.45 3.62; C50 2.06 -0.64 4.28; H51 2.25 0.39 4.62; H52 2.51 -1.33 5.02; H53 0.98 -0.81 4.27; Si(s) -1.58 -1.45 0.09; Si(s) 1.96 2.14 0.00; Si(s) 2.08 -1.13 0.17"}, "run_times": ["a search for a fragment's poses with the learned potential PET-MAD (173 atoms): 2,035 s on 16 vCPUs (AMD EPYC).", "relaxations with a learned potential, and not DFT (173 atoms): 67 s on one shared H100.", "rev-vdW-DF2 relaxation of a slab, 7 runs (120 to 173 atoms): 128 to 1,542 s each on 16 vCPUs (AMD EPYC, Intel Xeon).", "rev-vdW-DF2 single point on a slab, with a search for lower electronic states, 3 runs (120 to 173 atoms): 47 to 2,034 s each on 16 vCPUs (AMD EPYC, Intel Xeon).", "r²SCAN+rVV10 single point on a slab, with a search for lower electronic states, 2 runs (120 to 173 atoms): 384 to 1,125 s each on 16 vCPUs (AMD EPYC, Intel Xeon).", "optB88-vdW single point on a slab, with a search for lower electronic states, 2 runs (120 to 173 atoms): 124 to 400 s each on 16 vCPUs (AMD EPYC, Intel Xeon).", "RPBE single point on a slab, with a search for lower electronic states, 2 runs (120 to 173 atoms): 61 to 122 s each on 16 vCPUs (AMD EPYC).", "rev-vdW-DF2 force constants of an adsorbate by finite differences in the DFT code, 9 runs (173 atoms): 1,349 to 4,125 s each on 16 vCPUs (AMD EPYC, Intel Xeon)."]}